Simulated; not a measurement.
{"material": "amorphous Si₈₂Al₁₈ oxynitride with 67% N", "nominal_atomic_percent": {"Al": 7.41, "N": 39.44, "O": 19.42, "Si": 33.73}, "how_its_cells_were_made": "The learned potential PET-MAD-S 1.6 cooled 6 melts of about 100 atoms (starting temperature 3600 to 4200 K) at 79 to 92 K/ps, with its pressure corrected to DFT's, to 45% of their starting temperature, and then to 300 K in a few ps. VASP, in r²SCAN+rVV10 without spin, then relaxed each glass's atoms and volume at 0 K. Springs kept the hot anions from pairing. So fast a quench leaves more disorder than a real glass has, and the composition may really crystallise or unmix.", "cells": 6, "density": {"method": "The volume that VASP's r²SCAN+rVV10 gave after the learned potential's quench.", "known_error": "It was 4% from the measured density (root mean square) in 45 oxide glasses and dense films.", "g_per_cm3": 2.96}, "thermal_conductivity": {"method": "Calculated by the harmonic theory of Allen and Feldman, in r²SCAN+rVV10 without spin, by our plane-wave PAW DFT code. That relaxed each cell's atoms again at its volume, to 0.003 eV/Å, and found its force constants by perturbation theory, at 500 eV and Γ. They were interpolated to 4×4×4 wavevectors, with the long-ranged forces of the Born charges. A mode's diffusivity sums its couplings to the others by the heat flux, and we gave that sum's delta function a Gaussian's standard deviation of 1.7 to 1.8 meV, which is four spacings of the lower half of the modes. The modes have Bose–Einstein statistics, and the structure is frozen at every temperature. Anharmonicity, the long free paths of sound waves, any electrons' heat and a film's interfaces are left out.", "known_error": "It usually reads low, and it failed its check on films. For about 55 bulk oxide glasses at room temperature, it gave a median 0.8 of the measured value, and 0.65 to 1.1 for eight in ten. About a quarter of those were measured as diffusivities, which we multiplied by our own heat capacities. For 19 oxide and nitride films the median was 0.8 too, but that range was 0.5 to 1.6, and it predicted the changes between one laboratory's films no better than assuming none. In–Zn and In–Ga–Zn oxides read 0.45 to 0.75, and no oxide of Hf or Zr could be checked. Other temperatures are nearly unchecked, and the cold values can be much lower still, as Si₃N₄'s was at 100 K.", "numerical_tests": "In tests on three to fourteen oxide cells each, other k-points, a higher cutoff or HSE06 moved the value at 300 K by under 2%. Twice the atoms moved Al₂O₃'s by 2%, and SiO₂'s by −1 ± 8%. VASP's force constants, with our own sum, agreed within 3% in two cells.", "cautions": ["Some of these results are doubtful; see the notes after them."], "at_300_k_w_per_m_k": 1.34, "its_standard_error_over_the_cells": 0.03, "by_cell_at_300_k_w_per_m_k": {"1": 1.35, "2": 1.33, "3": 1.44, "4": 1.36, "5": 1.3, "6": 1.25}, "thermal_diffusivity_at_300_k_mm2_per_s": 0.639, "by_temperature_w_per_m_k": {"100 K": 0.493, "150 K": 0.797, "200 K": 1.03, "250 K": 1.21, "300 K": 1.34, "400 K": 1.51, "500 K": 1.62, "600 K": 1.69}, "notes_on_the_results": {"cautions": ["In every cell, halving or doubling the Gaussian changes the value at 100 K by 13 to 20%."]}}, "minimum_thermal_conductivity": {"method": "Cahill and Pohl's formula, for comparison, with the speeds of sound from Voigt's averages of VASP's r²SCAN+rVV10 elastic constants. For those a learned potential proposed how the ions follow a strain.", "known_error": "For about 75 oxides and nitrides, the value at 300 K was a median 1.0 times the measured one, and 0.7 to 1.6 for eight in ten. Such cells' Young's moduli average about a fifth under the measured ones, so the speeds are probably a tenth low.", "longitudinal_and_transverse_speeds_km_per_s": [9.26, 5.34], "at_300_k_w_per_m_k": 1.5, "at_high_temperature_w_per_m_k": 2.2}, "thermodynamics": {"method": "Our harmonic sums over the same r²SCAN+rVV10 modes of our DFT code, at constant volume.", "known_error": "They weren't checked against measurements. They leave out anharmonicity, expansion, the glass transition and the configurational entropy.", "heat_capacity_j_per_g_k": {"100 K": 0.181, "150 K": 0.336, "200 K": 0.479, "250 K": 0.603, "300 K": 0.707, "400 K": 0.863, "500 K": 0.966, "600 K": 1.03}, "vibrational_entropy_at_300_k_j_per_k_and_mole_of_atoms": 10.9, "zero_point_energy_mev_per_atom": 107.0}, "vibrations": {"method": "Our sums over the same harmonic r²SCAN+rVV10 modes and Allen–Feldman diffusivities of our DFT code, with the cells pooled. A participation ratio is 1 where all atoms share a mode's energy equally.", "known_error": "They weren't checked against measurements. In four cells of various glasses, VASP's wavenumbers agreed within about 5 cm⁻¹ (root mean square). So small a cell describes the lowest band poorly, and overstates a localised mode's participation ratio.", "columns": ["per cent of the modes", "their mean diffusivity in mm²/s", "per cent of the conductivity at 300 K", "their mean participation ratio at Γ", "per cent of the infrared intensity at Γ, by the Born charges of every cell"], "by_wavenumber_per_cm": {"0 to 100": [1.2, 2.257, 7.3, 0.13, 0.1], "100 to 200": [8.1, 0.942, 19.9, 0.47, 0.7], "200 to 300": [12.5, 0.761, 23.1, 0.47, 1.6], "300 to 400": [13.6, 0.691, 20.5, 0.49, 3.9], "400 to 500": [12.1, 0.553, 12.8, 0.47, 7.2], "500 to 600": [8.6, 0.49, 6.7, 0.44, 6.3], "600 to 700": [8.7, 0.378, 4.3, 0.37, 8.2], "700 to 800": [7.9, 0.214, 1.8, 0.27, 13.8], "800 to 900": [8.5, 0.209, 1.4, 0.23, 22.6], "900 to 1000": [7.7, 0.236, 1.1, 0.2, 16.8], "1000 to 1100": [6.1, 0.241, 0.7, 0.16, 11.8], "1100 to 1200": [4.0, 0.247, 0.3, 0.11, 5.3], "1200 to 1300": [1.0, 0.145, 0.0, 0.04, 1.6]}}, "dielectric_response": {"method": "Perturbation theory in r²SCAN+rVV10 by our DFT code, on a shifted 2×2×2 mesh, with the ions' part from the harmonic modes at Γ. One soft mode can dominate that part in a cell, so these are medians over every cell.", "known_error": "These weren't themselves checked against measurements. In 356 oxide cells both constants were a median 2% above those of a method in VASP, whose static constant erred by about 25% against measured oxides. That one was 1.6 to 1.8 times too high for five of nine films with much La or Zr, and only 0.4 to 0.6 of the four highest measured constants, those of Nb₂O₅, SrTa₂O₆, LaLuO₃ and a bismuth borate.", "electronic_dielectric_constant": 3.56, "static_dielectric_constant": 7.8, "mean_born_charges_e": {"Al": 2.83, "N": -2.32, "O": -1.99, "Si": 3.25}}, "run_times": ["r²SCAN+rVV10 relaxation, perturbation theory with a field and Allen–Feldman sums in our DFT code, 6 runs (97 to 102 atoms): 313 to 386 s each on 16 vCPUs (AMD EPYC)."]}